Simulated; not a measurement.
{"formula": "Y2NiPdO6", "space_group": "P2_1/c", "property": "Bader charges", "method": {"name": "r²SCAN+U (U = 2.4 eV on Ni), with Bader's analysis of the density", "program": "our DFT code", "known_error": "In our tests on over 100 crystals, our DFT code's and VASP's mean charges of an element differed by 0.01 e in the median, and by about 0.3 e at most, in perchlorates, where our DFT code's match a calculation with all the electrons."}, "notes": ["A Bader charge is not an oxidation state: in a salt it's usually smaller, and in an alloy it also counts how the atoms share the space.", "Our own script averages the atoms' charges, and gives any maximum of the density on a bond between two like atoms of a non-metal or metalloid to those atoms.", "The remaining notes are on the crystal's structure and ground state.", "In our tests on oxides of divalent Mn or Ni, the gap in r²SCAN with a U was mostly too narrow, by up to 1.8 eV.", "r²SCAN+U can choose the wrong magnetic order, or give one to a crystal that really has none."], "values": {"mean_charges_e": {"Y": 2.25, "Ni": 1.34, "Pd": 1.42, "O": -1.21}, "mean_basin_volumes_Å3": {"Y": 11.9, "Ni": 8.3, "Pd": 10.7, "O": 11.7}}, "structure": {"cell": {"a": 5.266, "b": 5.668, "c": 9.22, "beta": 124.71}, "sites": [["Y", "4e", 0.2261, 0.0774, 0.7492], ["Ni", "2a", 0, 0, 0], ["Pd", "2d", 0.5, 0, 0.5], ["O", "4e", 0.1304, 0.1909, 0.442], ["O", "4e", 0.2568, 0.6972, 0.4399], ["O", "4e", 0.371, 0.044, 0.2512]], "relaxed_in": "r²SCAN+U (U = 2.4 eV on Ni)", "starting_structure": "a calculated one from the Alexandria database"}, "ground_state": {"method": "r²SCAN+U", "program": "our DFT code", "energy_above_hull_meV_per_atom": 4, "magnetic_order": "antiferromagnetic"}, "run_times": {"this_property": ["Our DFT code, r²SCAN+U single point with Bader charges (40 atoms, 96 k-points, spin-polarised): 69 s on 16 vCPUs (AMD EPYC)."]}}